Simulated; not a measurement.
{"material": "amorphous Ge₀.₈Si₀.₂O₂ on Si", "family": "amorphous insulators on silicon, germanium and other cubic channels", "design": {"channel": "Si", "host": "Ge", "guest": "Si", "share": 0.2, "nitrogen": 0}, "what": "one periodic stack of amorphous Ge₀.₈Si₀.₂O₂ and Si(001), with two interfaces", "formula": "Ge32O96Si96", "method": "A stack is periodic, with two abrupt interfaces on Si(001), and has no native oxide, interlayer, hydrogen or fixed charge. The insulator has just enough extra anions to take the electrons of the faces' cut bonds. The insulator was melted and quenched between the faces by the learned potential PET-MAD, with every mass set to 25 u, under restraints that keep the channel whole, its back bonds free of anions, the anions apart and the film unpolarised. Then r²SCAN relaxed it for up to about eight steps at one k-point, with the channel's inner planes held, and lined up the two sides by the potentials at their atoms. The insulator's edges are medians over 6 cells of the glass alone, which PET-MAD quenched and r²SCAN relaxed. They are from PBE0 with 1/ε∞ of exact exchange, in one snapshot of PET-MAD's zero-point and 300 K vibrations. The channel's edges are HSE06's at r²SCAN's lattice, with the valence edge raised as spin–orbit coupling raises r²SCAN's. The code is our DFT code, but for the channel's lattice and spin–orbit shift and the glass's ε∞, which are VASP's.", "check_against_measurements": {"summary": "This method failed its check, against internal photoemission from one group on 12 channels and photoemission from seven groups on silicon. Between channels, a change in the insulator's conduction edge over the channel's valence edge was 0.68 eV off (root mean square), where 0.5 was allowed and predicting no change gives 0.70. A change of insulator was 0.69 eV off for electrons, against 0.64, and 0.87 for holes, against 0.92. Without silica, both were about twice as far off as predicting no change. Against internal photoemission, the conduction edges of insulators other than silica lay 0.5 eV too low on silicon, on average, and 0.5 eV too high on germanium. Barriers for holes were 0.7 eV too high on average, and Al₂O₃'s and HfO₂'s on silicon 0.9 to 2.3 eV too high. Nine of the alloy channels weren't compared, SiGe among them. The channel's gap, which the barrier for electrons subtracts, is unchecked, as are the density, the permittivity and the bonds.", "properties": {}}, "caveats": ["The potential feels no long-range field, and it sets where the ions near the interface end up, and so the interface's dipole. Melting eight pairs again in r²SCAN moved their mean barriers by up to 0.7 eV, and the standard errors leave that out.", "A stack has a gap if r²SCAN gives it over 0.3 eV at its one k-point. The others are averaged in, and the mean is unsound if they are the majority.", "By our own rule, a cell is partly crystallised if its cations' strongest Bragg peak is over half a perfect crystal's. Glassy ones have 0.15 to 0.4 of it, and some lie between.", "The hybrid's gaps of these glasses can miss those of real films by about 2 eV either way. Silica's is 9.9 eV against a measured 8.9 (Afanas'ev and Stesmans, 2000)."], "this_stack": {"electron_barrier_ev": 1.838, "hole_barrier_ev": 4.181, "r2scan_gap_at_one_k_point_ev": 0.472}, "mean_of_all_stacks": {"electron_barrier_ev": null, "hole_barrier_ev": null, "percent_with_a_gap": 40.0}, "partly_crystallised": false, "strongest_bragg_peak_of_the_cations": 0.187, "mean_atom_of_the_channel_faces": {"bonds_to_insulator_anions": 2.125, "bonds_to_insulator_cations": 0.0, "bonds_along_the_face": 0.0, "share_with_under_four_bonds": 0.0}, "largest_force_left_ev_angstrom": 0.123, "quench_ps": 14.1, "structure_from_learned_potential": {"lattice_angstrom": [[10.88, 0.0, 0.0], [0.0, 10.88, 0.0], [0.0, 0.0, 33.498]], "sites_fractional": [["Si", 0.0315, 0.0196, 0.4085], ["Si", 0.236, 0.233, 0.4084], ["Si", 0.008, 0.5185, 0.4065], ["Si", 0.2218, 0.7169, 0.4014], ["Si", 0.5073, 0.019, 0.4074], ["Si", 0.7361, 0.2074, 0.4119], ["Si", 0.5302, 0.5459, 0.411], ["Si", 0.7448, 0.742, 0.394], ["Si", 0.1245, 0.3753, 0.3674], ["Si", 0.3753, 0.1302, 0.3653], ["Si", 0.1267, 0.8752, 0.3648], ["Si", 0.3755, 0.6174, 0.3646], ["Si", 0.6307, 0.3738, 0.3749], ["Si", 0.8785, 0.1176, 0.3669], ["Si", 0.6147, 0.8811, 0.363], ["Si", 0.8832, 0.6224, 0.3593], ["Si", 0.9989, 0.2499, 0.3263], ["Si", 0.253, 0.001, 0.325], ["Si", 0.0036, 0.7553, 0.3228], ["Si", 0.2495, 0.4938, 0.3248], ["Si", 0.5049, 0.2574, 0.3276], ["Si", 0.7505, 0.0004, 0.3247], ["Si", 0.4951, 0.7489, 0.3242], ["Si", 0.7473, 0.493, 0.3262], ["Si", 0.125, 0.125, 0.2842], ["Si", 0.375, 0.375, 0.2842], ["Si", 0.125, 0.625, 0.2842], ["Si", 0.375, 0.875, 0.2842], ["Si", 0.625, 0.125, 0.2842], ["Si", 0.875, 0.375, 0.2842], ["Si", 0.625, 0.625, 0.2842], ["Si", 0.875, 0.875, 0.2842], ["Si", 0.0, 0.0, 0.2436], ["Si", 0.25, 0.25, 0.2436], ["Si", 0.0, 0.5, 0.2436], ["Si", 0.25, 0.75, 0.2436], ["Si", 0.5, 0.0, 0.2436], ["Si", 0.75, 0.25, 0.2436], ["Si", 0.5, 0.5, 0.2436], ["Si", 0.75, 0.75, 0.2436], ["Si", 0.125, 0.375, 0.203], ["Si", 0.375, 0.125, 0.203], ["Si", 0.125, 0.875, 0.203], ["Si", 0.375, 0.625, 0.203], ["Si", 0.625, 0.375, 0.203], ["Si", 0.875, 0.125, 0.203], ["Si", 0.625, 0.875, 0.203], ["Si", 0.875, 0.625, 0.203], ["Si", 0.0, 0.25, 0.1624], ["Si", 0.25, 0.0, 0.1624], ["Si", 0.0, 0.75, 0.1624], ["Si", 0.25, 0.5, 0.1624], ["Si", 0.5, 0.25, 0.1624], ["Si", 0.75, 0.0, 0.1624], ["Si", 0.5, 0.75, 0.1624], ["Si", 0.75, 0.5, 0.1624], ["Si", 0.125, 0.125, 0.1218], ["Si", 0.375, 0.375, 0.1218], ["Si", 0.125, 0.625, 0.1218], ["Si", 0.375, 0.875, 0.1218], ["Si", 0.625, 0.125, 0.1218], ["Si", 0.875, 0.375, 0.1218], ["Si", 0.625, 0.625, 0.1218], ["Si", 0.875, 0.875, 0.1218], ["Si", 0.9975, 0.9979, 0.0803], ["Si", 0.2528, 0.253, 0.0795], ["Si", 0.0003, 0.4947, 0.0812], ["Si", 0.2493, 0.75, 0.0798], ["Si", 0.4945, 0.0055, 0.0805], ["Si", 0.7551, 0.2497, 0.081], ["Si", 0.4933, 0.504, 0.0816], ["Si", 0.7477, 0.7533, 0.0836], ["Si", 0.1211, 0.3706, 0.0391], ["Si", 0.3814, 0.1376, 0.0362], ["Si", 0.1219, 0.8744, 0.0387], ["Si", 0.3642, 0.616, 0.0379], ["Si", 0.6638, 0.4192, 0.0501], ["Si", 0.8753, 0.1237, 0.0393], ["Si", 0.6235, 0.8753, 0.0441], ["Si", 0.833, 0.5881, 0.0501], ["Si", 0.0177, 0.2282, 0.9987], ["Si", 0.2272, 0.0276, 0.0029], ["Si", 0.0821, 0.7497, 0.9817], ["Si", 0.2023, 0.5199, 0.9964], ["Si", 0.5052, 0.1957, 0.9788], ["Si", 0.7226, 0.0211, 0.0035], ["Si", 0.5174, 0.7305, 0.0063], ["Si", 0.7192, 0.534, 0.9956], ["O", 0.8919, 0.4788, 0.7564], ["Ge", 0.5986, 0.2253, 0.5385], ["O", 0.9269, 0.4573, 0.4385], ["Ge", 0.5758, 0.0901, 0.773], ["O", 0.1205, 0.7026, 0.7884], ["O", 0.3726, 0.5352, 0.5925], ["O", 0.2706, 0.3465, 0.6551], ["Ge", 0.2292, 0.1998, 0.6363], ["Ge", 0.629, 0.2435, 0.6945], ["Ge", 0.3196, 0.0062, 0.7382], ["O", 0.6268, 0.7672, 0.7737], ["O", 0.2312, 0.6089, 0.8652], ["O", 0.1832, 0.7301, 0.7086], ["Ge", 0.3665, 0.2767, 0.4973], ["O", 0.5427, 0.0883, 0.5595], ["Ge", 0.0111, 0.1388, 0.8248], ["Ge", 0.1624, 0.9646, 0.5925], ["Si", 0.2241, 0.6888, 0.7526], ["O", 0.0773, 0.6079, 0.9975], ["O", 0.9748, 0.0919, 0.5144], ["O", 0.6689, 0.943, 0.72], ["Ge", 0.2662, 0.4924, 0.8994], ["O", 0.5094, 0.2434, 0.879], ["O", 0.3561, 0.9496, 0.6902], ["Ge", 0.7545, 0.0146, 0.9125], ["Ge", 0.7988, 0.8403, 0.48], ["O", 0.758, 0.9559, 0.9612], ["O", 0.3176, 0.9481, 0.5763], ["O", 0.3876, 0.0413, 0.8664], ["O", 0.9807, 0.2794, 0.9551], ["Si", 0.698, 0.9875, 0.6729], ["O", 0.8095, 0.2139, 0.4537], ["O", 0.2527, 0.5422, 0.7522], ["O", 0.1467, 0.1271, 0.5972], ["Ge", 0.9105, 0.771, 0.9014], ["O", 0.2139, 0.3514, 0.8809], ["O", 0.4592, 0.1112, 0.9415], ["O", 0.086, 0.3276, 0.7352], ["O", 0.0019, 0.7193, 0.863], ["O", 0.4801, 0.7983, 0.8366], ["O", 0.297, 0.7633, 0.4396], ["O", 0.6441, 0.6408, 0.408], ["Si", 0.648, 0.7942, 0.7272], ["Ge", 0.3806, 0.4641, 0.7699], ["O", 0.1657, 0.1794, 0.8163], ["O", 0.9845, 0.9882, 0.8082], ["Si", 0.8818, 0.808, 0.6923], ["Ge", 0.4548, 0.4702, 0.5541], ["O", 0.7557, 0.2131, 0.5339], ["Ge", 0.8283, 0.4599, 0.706], ["O", 0.4343, 0.9984, 0.7741], ["O", 0.908, 0.4025, 0.8882], ["O", 0.7902, 0.4696, 0.9594], ["O", 0.0137, 0.105, 0.7369], ["O", 0.3697, 0.8168, 0.9051], ["Ge", 0.1253, 0.7478, 0.6601], ["O", 0.1932, 0.6349, 0.6311], ["O", 0.5344, 0.1564, 0.7255], ["O", 0.9688, 0.7207, 0.6658], ["O", 0.1341, 0.1267, 0.4161], ["O", 0.9355, 0.8152, 0.5047], ["Si", 0.3423, 0.6197, 0.6305], ["Ge", 0.4616, 0.8512, 0.6672], ["Ge", 0.528, 0.3756, 0.9078], ["O", 0.5242, 0.3337, 0.9594], ["O", 0.2965, 0.2777, 0.4504], ["O", 0.115, 0.17, 0.6717], ["O", 0.4329, 0.7906, 0.5056], ["O", 0.4347, 0.3824, 0.7295], ["O", 0.584, 0.934, 0.6463], ["O", 0.19, 0.9262, 0.7568], ["O", 0.993, 0.9652, 0.4504], ["O", 0.6586, 0.4429, 0.8882], ["O", 0.5452, 0.3452, 0.5694], ["O", 0.1427, 0.8951, 0.6399], ["Ge", 0.9904, 0.3716, 0.7757], ["O", 0.4496, 0.8204, 0.975], ["O", 0.4258, 0.4954, 0.9005], ["Ge", 0.387, 0.0914, 0.5722], ["O", 0.7673, 0.725, 0.7089], ["O", 0.7828, 0.1736, 0.9143], ["O", 0.9484, 0.8567, 0.7326], ["O", 0.5537, 0.5837, 0.5377], ["O", 0.7402, 0.988, 0.4896], ["Ge", 0.7936, 0.4986, 0.9078], ["O", 0.5259, 0.2509, 0.4916], ["Si", 0.4924, 0.1026, 0.8941], ["O", 0.5274, 0.7522, 0.7027], ["Si", 0.3267, 0.8408, 0.9492], ["O", 0.0672, 0.9034, 0.5575], ["O", 0.1223, 0.1255, 0.9899], ["O", 0.8148, 0.8169, 0.4284], ["Si", 0.1218, 0.1921, 0.7191], ["O", 0.218, 0.7445, 0.9601], ["O", 0.0022, 0.1517, 0.8772], ["Ge", 0.0425, 0.9424, 0.5053], ["O", 0.9167, 0.248, 0.8013], ["O", 0.6191, 0.1137, 0.4176], ["O", 0.6361, 0.1411, 0.9939], ["O", 0.2692, 0.973, 0.9596], ["O", 0.2246, 0.4848, 0.9499], ["O", 0.2135, 0.8642, 0.8431], ["Ge", 0.3361, 0.8746, 0.4742], ["O", 0.6857, 0.733, 0.4912], ["Ge", 0.5399, 0.673, 0.4953], ["Ge", 0.8279, 0.1227, 0.4971], ["O", 0.4892, 0.5599, 0.7932], ["O", 0.3518, 0.7577, 0.765], ["O", 0.6114, 0.0125, 0.8897], ["O", 0.2053, 0.9452, 0.4915], ["O", 0.9778, 0.7811, 0.9489], ["O", 0.2613, 0.1559, 0.7324], ["O", 0.7131, 0.1326, 0.6673], ["O", 0.1171, 0.6208, 0.4163], ["O", 0.6155, 0.6359, 0.9839], ["O", 0.7345, 0.331, 0.7211], ["Ge", 0.2064, 0.3303, 0.8288], ["O", 0.3124, 0.1705, 0.5321], ["O", 0.3991, 0.7586, 0.6303], ["O", 0.5428, 0.3308, 0.6604], ["O", 0.0906, 0.4305, 0.8124], ["O", 0.4331, 0.9771, 0.4475], ["O", 0.4921, 0.5647, 0.4577], ["Ge", 0.1429, 0.7198, 0.8396], ["O", 0.3778, 0.1546, 0.6207], ["O", 0.3975, 0.5542, 0.67], ["O", 0.7969, 0.6571, 0.902], ["O", 0.3468, 0.4233, 0.5182], ["O", 0.8269, 0.9169, 0.664], ["Ge", 0.9223, 0.2527, 0.9076], ["Ge", 0.484, 0.7202, 0.7916], ["Ge", 0.4069, 0.3969, 0.678], ["O", 0.3492, 0.3591, 0.8081], ["Ge", 0.3646, 0.8846, 0.8584], ["Ge", 0.0347, 0.9622, 0.7585], ["O", 0.8507, 0.9132, 0.8871]]}, "structure_after_r2scan": {"lattice_angstrom": [[10.88, 0.0, 0.0], [0.0, 10.88, 0.0], [0.0, 0.0, 33.498]], "sites_fractional": [["Si", 0.0291, 0.0214, 0.4086], ["Si", 0.2337, 0.2341, 0.4084], ["Si", 0.0076, 0.5224, 0.4069], ["Si", 0.2213, 0.7191, 0.4013], ["Si", 0.506, 0.0213, 0.4088], ["Si", 0.7338, 0.2105, 0.412], ["Si", 0.5286, 0.5478, 0.4104], ["Si", 0.7442, 0.7418, 0.3949], ["Si", 0.1245, 0.3764, 0.3668], ["Si", 0.3744, 0.1308, 0.3651], ["Si", 0.1245, 0.877, 0.3653], ["Si", 0.3748, 0.6194, 0.3645], ["Si", 0.6292, 0.3751, 0.3751], ["Si", 0.8763, 0.1195, 0.3673], ["Si", 0.6131, 0.8824, 0.3636], ["Si", 0.8814, 0.6243, 0.3587], ["Si", 0.9982, 0.2497, 0.3266], ["Si", 0.2519, 0.0005, 0.3254], ["Si", 0.004, 0.7552, 0.3231], ["Si", 0.2497, 0.495, 0.325], ["Si", 0.5054, 0.2577, 0.3277], ["Si", 0.7502, 0.0002, 0.3252], ["Si", 0.4956, 0.7496, 0.3246], ["Si", 0.7466, 0.4928, 0.3264], ["Si", 0.125, 0.125, 0.2842], ["Si", 0.375, 0.375, 0.2842], ["Si", 0.125, 0.625, 0.2842], ["Si", 0.375, 0.875, 0.2842], ["Si", 0.625, 0.125, 0.2842], ["Si", 0.875, 0.375, 0.2842], ["Si", 0.625, 0.625, 0.2842], ["Si", 0.875, 0.875, 0.2842], ["Si", 0.0, 0.0, 0.2436], ["Si", 0.25, 0.25, 0.2436], ["Si", 0.0, 0.5, 0.2436], ["Si", 0.25, 0.75, 0.2436], ["Si", 0.5, 0.0, 0.2436], ["Si", 0.75, 0.25, 0.2436], ["Si", 0.5, 0.5, 0.2436], ["Si", 0.75, 0.75, 0.2436], ["Si", 0.125, 0.375, 0.203], ["Si", 0.375, 0.125, 0.203], ["Si", 0.125, 0.875, 0.203], ["Si", 0.375, 0.625, 0.203], ["Si", 0.625, 0.375, 0.203], ["Si", 0.875, 0.125, 0.203], ["Si", 0.625, 0.875, 0.203], ["Si", 0.875, 0.625, 0.203], ["Si", 0.0, 0.25, 0.1624], ["Si", 0.25, 0.0, 0.1624], ["Si", 0.0, 0.75, 0.1624], ["Si", 0.25, 0.5, 0.1624], ["Si", 0.5, 0.25, 0.1624], ["Si", 0.75, 0.0, 0.1624], ["Si", 0.5, 0.75, 0.1624], ["Si", 0.75, 0.5, 0.1624], ["Si", 0.125, 0.125, 0.1218], ["Si", 0.375, 0.375, 0.1218], ["Si", 0.125, 0.625, 0.1218], ["Si", 0.375, 0.875, 0.1218], ["Si", 0.625, 0.125, 0.1218], ["Si", 0.875, 0.375, 0.1218], ["Si", 0.625, 0.625, 0.1218], ["Si", 0.875, 0.875, 0.1218], ["Si", 0.9979, 0.9971, 0.0801], ["Si", 0.2541, 0.2513, 0.0796], ["Si", 0.0001, 0.4949, 0.0815], ["Si", 0.2493, 0.7496, 0.0797], ["Si", 0.4953, 0.0044, 0.0804], ["Si", 0.7552, 0.2491, 0.0813], ["Si", 0.4943, 0.5033, 0.082], ["Si", 0.7497, 0.7512, 0.084], ["Si", 0.1212, 0.3696, 0.0402], ["Si", 0.38, 0.1342, 0.0357], ["Si", 0.1223, 0.8735, 0.0383], ["Si", 0.3634, 0.6138, 0.0385], ["Si", 0.6671, 0.4214, 0.0511], ["Si", 0.8741, 0.1225, 0.0394], ["Si", 0.6254, 0.8734, 0.0447], ["Si", 0.8301, 0.5836, 0.0504], ["Si", 0.0176, 0.2283, 0.9999], ["Si", 0.225, 0.0269, 0.0024], ["Si", 0.0838, 0.7482, 0.981], ["Si", 0.2035, 0.5176, 0.9977], ["Si", 0.5037, 0.192, 0.9782], ["Si", 0.7208, 0.0199, 0.0038], ["Si", 0.5154, 0.7309, 0.0077], ["Si", 0.714, 0.5346, 0.9955], ["O", 0.8934, 0.486, 0.7576], ["Ge", 0.5948, 0.2314, 0.5383], ["O", 0.9256, 0.4599, 0.4384], ["Ge", 0.5805, 0.0874, 0.7739], ["O", 0.1255, 0.7011, 0.7894], ["O", 0.3729, 0.5559, 0.5888], ["O", 0.2728, 0.3566, 0.6498], ["Ge", 0.2255, 0.2073, 0.6348], ["Ge", 0.6292, 0.2502, 0.6964], ["Ge", 0.32, 0.0108, 0.7397], ["O", 0.6275, 0.7659, 0.7746], ["O", 0.2276, 0.6094, 0.8686], ["O", 0.1847, 0.7403, 0.7095], ["Ge", 0.3625, 0.2826, 0.4971], ["O", 0.5398, 0.0937, 0.5594], ["Ge", 0.0101, 0.1436, 0.8264], ["Ge", 0.1591, 0.9704, 0.5921], ["Si", 0.2256, 0.691, 0.7527], ["O", 0.0794, 0.6066, 0.9969], ["O", 0.9702, 0.0964, 0.5148], ["O", 0.6734, 0.9455, 0.7229], ["Ge", 0.2676, 0.4899, 0.901], ["O", 0.5044, 0.2411, 0.8784], ["O", 0.3559, 0.9543, 0.6917], ["Ge", 0.7549, 0.0153, 0.9127], ["Ge", 0.7943, 0.8474, 0.4795], ["O", 0.753, 0.9547, 0.9611], ["O", 0.3132, 0.9528, 0.575], ["O", 0.3903, 0.0361, 0.8651], ["O", 0.9796, 0.2856, 0.9569], ["Si", 0.7038, 0.9948, 0.6763], ["O", 0.8073, 0.2211, 0.4537], ["O", 0.2526, 0.5444, 0.7494], ["O", 0.1399, 0.1327, 0.597], ["Ge", 0.9089, 0.7701, 0.901], ["O", 0.2177, 0.3503, 0.8807], ["O", 0.4634, 0.1043, 0.9409], ["O", 0.0834, 0.33, 0.7363], ["O", 0.996, 0.719, 0.8612], ["O", 0.4762, 0.7858, 0.8374], ["O", 0.2998, 0.7698, 0.438], ["O", 0.646, 0.639, 0.4089], ["Si", 0.651, 0.7963, 0.7285], ["Ge", 0.3784, 0.4623, 0.7669], ["O", 0.1646, 0.1818, 0.8167], ["O", 0.9834, 0.9939, 0.8091], ["Si", 0.8857, 0.811, 0.6943], ["Ge", 0.4534, 0.477, 0.5527], ["O", 0.7519, 0.219, 0.534], ["Ge", 0.8304, 0.4674, 0.7072], ["O", 0.437, 1.0, 0.7748], ["O", 0.9078, 0.4056, 0.8896], ["O", 0.7761, 0.4675, 0.958], ["O", 0.0144, 0.1047, 0.7355], ["O", 0.3838, 0.8195, 0.9072], ["Ge", 0.1287, 0.7551, 0.6607], ["O", 0.1997, 0.6424, 0.6326], ["O", 0.5378, 0.1602, 0.7275], ["O", 0.9726, 0.7256, 0.6672], ["O", 0.1318, 0.1288, 0.4164], ["O", 0.928, 0.8207, 0.5057], ["Si", 0.3488, 0.6307, 0.6292], ["Ge", 0.4648, 0.8608, 0.6686], ["Ge", 0.5277, 0.3728, 0.9071], ["O", 0.5212, 0.3296, 0.9585], ["O", 0.2933, 0.2824, 0.45], ["O", 0.1164, 0.1833, 0.6718], ["O", 0.4238, 0.7887, 0.5062], ["O", 0.4285, 0.3816, 0.7257], ["O", 0.5873, 0.9481, 0.6497], ["O", 0.1922, 0.9318, 0.76], ["O", 0.9894, 0.9692, 0.4508], ["O", 0.6576, 0.4377, 0.8859], ["O", 0.5392, 0.3504, 0.5695], ["O", 0.1428, 0.9017, 0.6399], ["Ge", 0.99, 0.377, 0.777], ["O", 0.4435, 0.826, 0.9789], ["O", 0.4268, 0.4942, 0.9003], ["Ge", 0.3841, 0.0957, 0.5715], ["O", 0.7709, 0.7272, 0.7105], ["O", 0.7833, 0.1742, 0.9163], ["O", 0.9514, 0.8573, 0.7351], ["O", 0.559, 0.5825, 0.5348], ["O", 0.7363, 0.9957, 0.4879], ["Ge", 0.7882, 0.4996, 0.907], ["O", 0.522, 0.2572, 0.4914], ["Si", 0.4932, 0.0996, 0.8931], ["O", 0.5311, 0.7589, 0.7031], ["Si", 0.3273, 0.8424, 0.9499], ["O", 0.0629, 0.9081, 0.5576], ["O", 0.1205, 0.1254, 0.9893], ["O", 0.817, 0.8169, 0.4285], ["Si", 0.1213, 0.1962, 0.7195], ["O", 0.2187, 0.744, 0.9588], ["O", 0.0015, 0.1565, 0.8786], ["Ge", 0.0369, 0.9465, 0.5055], ["O", 0.9169, 0.2527, 0.8022], ["O", 0.6171, 0.1167, 0.4184], ["O", 0.6345, 0.1405, 0.9946], ["O", 0.265, 0.9737, 0.9586], ["O", 0.2291, 0.4783, 0.9515], ["O", 0.2131, 0.8595, 0.8467], ["Ge", 0.3322, 0.8777, 0.4746], ["O", 0.6758, 0.7446, 0.4889], ["Ge", 0.5346, 0.6765, 0.494], ["Ge", 0.8241, 0.1293, 0.497], ["O", 0.4908, 0.5556, 0.7893], ["O", 0.3539, 0.7589, 0.7648], ["O", 0.6153, 0.0146, 0.8876], ["O", 0.1997, 0.9468, 0.491], ["O", 0.9787, 0.7787, 0.9483], ["O", 0.2603, 0.1593, 0.733], ["O", 0.7244, 0.1399, 0.673], ["O", 0.1159, 0.6241, 0.4168], ["O", 0.6097, 0.6368, 0.9835], ["O", 0.7256, 0.3479, 0.7228], ["Ge", 0.2082, 0.3321, 0.8287], ["O", 0.3083, 0.1764, 0.532], ["O", 0.4036, 0.7702, 0.631], ["O", 0.5443, 0.3257, 0.6592], ["O", 0.0932, 0.4349, 0.8129], ["O", 0.4326, 0.9817, 0.4492], ["O", 0.485, 0.5689, 0.4566], ["Ge", 0.1415, 0.7163, 0.8409], ["O", 0.3727, 0.1538, 0.6208], ["O", 0.4119, 0.5577, 0.666], ["O", 0.7933, 0.6583, 0.902], ["O", 0.3426, 0.4291, 0.5179], ["O", 0.8306, 0.9216, 0.6668], ["Ge", 0.9208, 0.2565, 0.9096], ["Ge", 0.4844, 0.7156, 0.7912], ["Ge", 0.4093, 0.4001, 0.674], ["O", 0.3479, 0.3592, 0.8055], ["Ge", 0.3665, 0.8784, 0.8596], ["Ge", 0.0365, 0.9665, 0.76], ["O", 0.8533, 0.9149, 0.8878]]}, "definitions": "The barrier for holes is the channel's valence edge less the insulator's, and that for electrons is the insulator's conduction edge less the channel's. By our own rule, the glass's valence edge passes over one filled level for every 20 anions, which in oxides usually puts it 0.2 to 0.7 eV under the highest, and with nitrogen can put it further. Its conduction edge passes over up to as many empty levels that are spread over fewer than ten atoms.", "notes_on_the_results": {"why_null": "Most of this design's stacks have no gap, so charge can cross their interfaces and pin the line-up. The mean barriers are left null, as are those of each stack with no gap."}, "run_times": ["r²SCAN and HSE06 on the channel's crystal in our DFT code (8 atoms): 26 s on 16 vCPUs (Intel Xeon).", "melt, quench and vibrations of the glass with PET-MAD, 6 runs (120 atoms): 2,340 to 3,196 s each on 4 vCPUs (AMD EPYC).", "r²SCAN relaxation of the glass in our DFT code, 6 runs (120 atoms): 107 to 389 s each on 16 vCPUs (AMD EPYC, Intel Xeon).", "levels of the glass in our DFT code, once with HSE06 and twice with dielectric-dependent PBE0, 6 runs (120 atoms): 426 to 855 s each on 16 vCPUs (AMD EPYC, Intel Xeon).", "melt and quench of the insulator on the channel with PET-MAD, 10 runs (224 atoms): 963 to 1,662 s each on 16 vCPUs (AMD EPYC, Intel Xeon).", "r²SCAN relaxation of the stack in our DFT code, 10 runs (224 atoms): 125 to 294 s each on 16 vCPUs (AMD EPYC, Intel Xeon)."]}